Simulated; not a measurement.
{"material": "amorphous Si₀.₉La₀.₁O₁.₆₇N₀.₁₉ on 4H-SiC", "family": "amorphous insulators on GaN and silicon carbide", "design": {"channel": "4H-SiC", "host": "Si", "guest": "La", "share": 0.1, "nitrogen": 0.1}, "what": "one periodic stack of amorphous Si₀.₉La₀.₁O₁.₆₇N₀.₁₉ and 4H-SiC(0001), with two interfaces", "formula": "La4C120H24N8O74Si154", "method": "Quenched from the melt with the learned potential PET-MAD, and partly relaxed in r²SCAN with the channel's inner planes held. The barriers use this stack's line-up, HSE06 edges for the channel, and dielectric-dependent PBE0 edges for the vibrating glass. The channel is two mirrored halves, whose backs are capped with hydrogen and face each other across a gap.", "check_against_measurements": {"summary": "Barriers for holes were compared with 18 photoemission values from three groups, mostly of simple oxides on GaN. A change of insulator within one group's values was 0.63 eV off, against 1.03 eV for predicting no change, but among the metal oxides alone it was hardly better than predicting no change. Barriers for electrons failed the same check (1.6 eV off, no better than no change), and oxynitrides, the interface's own dipole and the other properties are unchecked.", "properties": {"barrier for holes": {"bar": "missed, with an error in a change of 0.63 eV, where 0.5 was allowed and predicting no change gives 1.03", "least_change_taken_as_resolved": "0.65 eV"}}, "failed": {"barrier for electrons": "an error in a change of 1.63 eV, against a bar of 0.50 and 1.60 for predicting no change"}}, "known_limit": "Against 12 measured cases on GaN and SiC, ten of this method's conduction edges were within about 0.8 eV, as often high as low. MgO's was about 3 eV too low, and that of an oxide of Al and Ti 1.5 eV too high. So a change in the barrier for electrons between insulators was no better than predicting none.", "caveats": ["By our own rule, a cell is partly crystallised if its cations' strongest Bragg peak is over half a perfect crystal's. Glassy ones have 0.15 to 0.4 of it, and some lie between.", "The hybrid's gaps of these glasses can miss those of real films by about 2 eV either way. Silica's is 9.9 eV against a measured 8.9 (Afanas'ev and Stesmans, 2000), and MgO's barriers on GaN are 2.3 eV for holes and 0.1 for electrons, against a measured 1.2 and 2.8 (Supardan and colleagues, 2019)."], "against_photoemission": "This very pair wasn't compared. In the check's SiO₂ on 4H-SiC, the insulator's conduction edge over the channel's valence edge is 0.13 eV above one group's measured value, and the barrier for holes is 0.88 eV above one group's measured value. Nitrogen moves the valence edge, and this design may miss by another amount.", "quench_ps": 13.8, "partly_crystallised": false, "strongest_bragg_peak_of_the_cations": 0.206, "barriers_ev": {"electrons": 1.689, "holes": 2.692}, "r2scan_gap_at_one_k_point_ev": 2.756, "largest_force_left_ev_angstrom": 0.103, "structure_from_learned_potential": {"lattice_angstrom": [[9.228, 5.328, 0.0], [-9.228, 5.328, 0.0], [0.0, 0.0, 45.769]], "sites_fractional": [["Si", 0.9995, 0.5134, 0.6005], ["Si", 0.1779, 0.8444, 0.5991], ["Si", 0.0032, 0.0056, 0.597], ["Si", 0.1659, 0.337, 0.5963], ["Si", 0.3351, 0.6718, 0.5999], ["Si", 0.332, 0.173, 0.5962], ["Si", 0.4963, 0.5069, 0.5998], ["Si", 0.6726, 0.8422, 0.599], ["Si", 0.5022, 0.0177, 0.601], ["Si", 0.6665, 0.3404, 0.5974], ["Si", 0.8295, 0.6702, 0.5977], ["Si", 0.8342, 0.1724, 0.5981], ["C", 0.1695, 0.6719, 0.5857], ["C", 0.3379, 0.0097, 0.5841], ["C", 0.1661, 0.1711, 0.5823], ["C", 0.3332, 0.5061, 0.5847], ["C", 0.5023, 0.844, 0.588], ["C", 0.5, 0.3416, 0.5852], ["C", 0.664, 0.6715, 0.585], ["C", 0.8363, 0.0064, 0.5844], ["C", 0.6685, 0.1739, 0.5847], ["C", 0.833, 0.5052, 0.5846], ["C", 0.002, 0.8363, 0.5857], ["C", 0.9998, 0.3432, 0.5862], ["Si", 0.167, 0.6668, 0.5442], ["Si", 0.3344, 0.0013, 0.5435], ["Si", 0.1664, 0.167, 0.5424], ["Si", 0.3335, 0.5012, 0.5436], ["Si", 0.5001, 0.8357, 0.5449], ["Si", 0.5, 0.3352, 0.5436], ["Si", 0.6657, 0.6672, 0.5438], ["Si", 0.8337, 0.0009, 0.5435], ["Si", 0.6665, 0.1674, 0.5437], ["Si", 0.8337, 0.5006, 0.5436], ["Si", 0.0005, 0.8336, 0.544], ["Si", 0.9997, 0.3356, 0.5441], ["C", 0.1667, 0.5, 0.5301], ["C", 0.3333, 0.8333, 0.5301], ["C", 0.1667, 1.0, 0.5301], ["C", 0.3333, 0.3333, 0.5301], ["C", 0.5, 0.6667, 0.5301], ["C", 0.5, 0.1667, 0.5301], ["C", 0.6667, 0.5, 0.5301], ["C", 0.8333, 0.8333, 0.5301], ["C", 0.6667, 1.0, 0.5301], ["C", 0.8333, 0.3333, 0.5301], ["C", 0.0, 0.6667, 0.5301], ["C", 0.0, 0.1667, 0.5301], ["Si", 0.1667, 0.5, 0.4887], ["Si", 0.3333, 0.8333, 0.4887], ["Si", 0.1667, 1.0, 0.4887], ["Si", 0.3333, 0.3333, 0.4887], ["Si", 0.5, 0.6667, 0.4887], ["Si", 0.5, 0.1667, 0.4887], ["Si", 0.6667, 0.5, 0.4887], ["Si", 0.8333, 0.8333, 0.4887], ["Si", 0.6667, 1.0, 0.4887], ["Si", 0.8333, 0.3333, 0.4887], ["Si", 0.0, 0.6667, 0.4887], ["Si", 0.0, 0.1667, 0.4887], ["C", 0.1667, 0.6667, 0.4749], ["C", 0.3333, 0.0, 0.4749], ["C", 0.1667, 0.1667, 0.4749], ["C", 0.3333, 0.5, 0.4749], ["C", 0.5, 0.8333, 0.4749], ["C", 0.5, 0.3333, 0.4749], ["C", 0.6667, 0.6667, 0.4749], ["C", 0.8333, 0.0, 0.4749], ["C", 0.6667, 0.1667, 0.4749], ["C", 0.8333, 0.5, 0.4749], ["C", 0.0, 0.8333, 0.4749], ["C", 0.0, 0.3333, 0.4749], ["Si", 0.1667, 0.6667, 0.4337], ["Si", 0.3333, 0.0, 0.4337], ["Si", 0.1667, 0.1667, 0.4337], ["Si", 0.3333, 0.5, 0.4337], ["Si", 0.5, 0.8333, 0.4337], ["Si", 0.5, 0.3333, 0.4337], ["Si", 0.6667, 0.6667, 0.4337], ["Si", 0.8333, 0.0, 0.4337], ["Si", 0.6667, 0.1667, 0.4337], ["Si", 0.8333, 0.5, 0.4337], ["Si", 0.0, 0.8333, 0.4337], ["Si", 0.0, 0.3333, 0.4337], ["C", 1.0, 0.5, 0.4201], ["C", 0.1667, 0.8333, 0.4201], ["C", 0.0, 0.0, 0.4201], ["C", 0.1667, 0.3333, 0.4201], ["C", 0.3333, 0.6667, 0.4201], ["C", 0.3333, 0.1667, 0.4201], ["C", 0.5, 0.5, 0.4201], ["C", 0.6667, 0.8333, 0.4201], ["C", 0.5, 1.0, 0.4201], ["C", 0.6667, 0.3333, 0.4201], ["C", 0.8333, 0.6667, 0.4201], ["C", 0.8333, 0.1667, 0.4201], ["Si", 1.0, 0.5, 0.3787], ["Si", 0.1667, 0.8333, 0.3787], ["Si", 0.0, 0.0, 0.3787], ["Si", 0.1667, 0.3333, 0.3787], ["Si", 0.3333, 0.6667, 0.3787], ["Si", 0.3333, 0.1667, 0.3787], ["Si", 0.5, 0.5, 0.3787], ["Si", 0.6667, 0.8333, 0.3787], ["Si", 0.5, 1.0, 0.3787], ["Si", 0.6667, 0.3333, 0.3787], ["Si", 0.8333, 0.6667, 0.3787], ["Si", 0.8333, 0.1667, 0.3787], ["C", 0.1667, 0.6667, 0.3649], ["C", 0.3333, 0.0, 0.3649], ["C", 0.1667, 0.1667, 0.3649], ["C", 0.3333, 0.5, 0.3649], ["C", 0.5, 0.8333, 0.3649], ["C", 0.5, 0.3333, 0.3649], ["C", 0.6667, 0.6667, 0.3649], ["C", 0.8333, 0.0, 0.3649], ["C", 0.6667, 0.1667, 0.3649], ["C", 0.8333, 0.5, 0.3649], ["C", 0.0, 0.8333, 0.3649], ["C", 0.0, 0.3333, 0.3649], ["H", 0.1667, 0.6667, 0.3415], ["H", 0.3333, 0.0, 0.3415], ["H", 0.1667, 0.1667, 0.3415], ["H", 0.3333, 0.5, 0.3415], ["H", 0.5, 0.8333, 0.3415], ["H", 0.5, 0.3333, 0.3415], ["H", 0.6667, 0.6667, 0.3415], ["H", 0.8333, 0.0, 0.3415], ["H", 0.6667, 0.1667, 0.3415], ["H", 0.8333, 0.5, 0.3415], ["H", 0.0, 0.8333, 0.3415], ["H", 0.0, 0.3333, 0.3415], ["Si", 0.0006, 0.5028, 0.0017], ["Si", 0.1669, 0.836, 0.0002], ["Si", 0.9988, 0.998, 0.9999], ["Si", 0.1645, 0.3358, 0.9996], ["Si", 0.3304, 0.661, 0.0002], ["Si", 0.3371, 0.1745, 0.9995], ["Si", 0.503, 0.4962, 0.999], ["Si", 0.6673, 0.8393, 0.9986], ["Si", 0.5004, 0.0008, 0.0002], ["Si", 0.6728, 0.3359, 0.0008], ["Si", 0.8362, 0.6669, 0.0018], ["Si", 0.8378, 0.1683, 0.9992], ["C", 0.1688, 0.6686, 0.014], ["C", 0.3353, 0.0049, 0.0129], ["C", 0.1663, 0.1687, 0.0127], ["C", 0.3353, 0.4975, 0.0133], ["C", 0.4981, 0.8315, 0.0129], ["C", 0.5048, 0.3347, 0.0142], ["C", 0.6668, 0.6698, 0.0118], ["C", 0.8328, 0.9998, 0.0137], ["C", 0.6687, 0.1665, 0.0132], ["C", 0.835, 0.5015, 0.0158], ["C", 0.0005, 0.8341, 0.0145], ["C", 0.001, 0.3358, 0.0141], ["Si", 0.1671, 0.667, 0.0552], ["Si", 0.3339, 0.0013, 0.0547], ["Si", 0.1665, 0.1672, 0.0546], ["Si", 0.3336, 0.4992, 0.0548], ["Si", 0.4998, 0.8329, 0.0548], ["Si", 0.5008, 0.3335, 0.0551], ["Si", 0.6664, 0.6676, 0.0544], ["Si", 0.8328, 0.9996, 0.0548], ["Si", 0.667, 0.1666, 0.0548], ["Si", 0.8336, 0.5001, 0.056], ["Si", 0.0, 0.8335, 0.0553], ["Si", 0.0001, 0.3335, 0.0552], ["C", 0.1667, 0.5, 0.0686], ["C", 0.3333, 0.8333, 0.0686], ["C", 0.1667, 1.0, 0.0686], ["C", 0.3333, 0.3333, 0.0686], ["C", 0.5, 0.6667, 0.0686], ["C", 0.5, 0.1667, 0.0686], ["C", 0.6667, 0.5, 0.0686], ["C", 0.8333, 0.8333, 0.0686], ["C", 0.6667, 1.0, 0.0686], ["C", 0.8333, 0.3333, 0.0686], ["C", 0.0, 0.6667, 0.0686], ["C", 0.0, 0.1667, 0.0686], ["Si", 0.1667, 0.5, 0.11], ["Si", 0.3333, 0.8333, 0.11], ["Si", 0.1667, 1.0, 0.11], ["Si", 0.3333, 0.3333, 0.11], ["Si", 0.5, 0.6667, 0.11], ["Si", 0.5, 0.1667, 0.11], ["Si", 0.6667, 0.5, 0.11], ["Si", 0.8333, 0.8333, 0.11], ["Si", 0.6667, 1.0, 0.11], ["Si", 0.8333, 0.3333, 0.11], ["Si", 0.0, 0.6667, 0.11], ["Si", 0.0, 0.1667, 0.11], ["C", 0.1667, 0.6667, 0.1238], ["C", 0.3333, 0.0, 0.1238], ["C", 0.1667, 0.1667, 0.1238], ["C", 0.3333, 0.5, 0.1238], ["C", 0.5, 0.8333, 0.1238], ["C", 0.5, 0.3333, 0.1238], ["C", 0.6667, 0.6667, 0.1238], ["C", 0.8333, 0.0, 0.1238], ["C", 0.6667, 0.1667, 0.1238], ["C", 0.8333, 0.5, 0.1238], ["C", 0.0, 0.8333, 0.1238], ["C", 0.0, 0.3333, 0.1238], ["Si", 0.1667, 0.6667, 0.165], ["Si", 0.3333, 0.0, 0.165], ["Si", 0.1667, 0.1667, 0.165], ["Si", 0.3333, 0.5, 0.165], ["Si", 0.5, 0.8333, 0.165], ["Si", 0.5, 0.3333, 0.165], ["Si", 0.6667, 0.6667, 0.165], ["Si", 0.8333, 0.0, 0.165], ["Si", 0.6667, 0.1667, 0.165], ["Si", 0.8333, 0.5, 0.165], ["Si", 0.0, 0.8333, 0.165], ["Si", 0.0, 0.3333, 0.165], ["C", 1.0, 0.5, 0.1787], ["C", 0.1667, 0.8333, 0.1787], ["C", 0.0, 0.0, 0.1787], ["C", 0.1667, 0.3333, 0.1787], ["C", 0.3333, 0.6667, 0.1787], ["C", 0.3333, 0.1667, 0.1787], ["C", 0.5, 0.5, 0.1787], ["C", 0.6667, 0.8333, 0.1787], ["C", 0.5, 1.0, 0.1787], ["C", 0.6667, 0.3333, 0.1787], ["C", 0.8333, 0.6667, 0.1787], ["C", 0.8333, 0.1667, 0.1787], ["Si", 1.0, 0.5, 0.2201], ["Si", 0.1667, 0.8333, 0.2201], ["Si", 0.0, 0.0, 0.2201], ["Si", 0.1667, 0.3333, 0.2201], ["Si", 0.3333, 0.6667, 0.2201], ["Si", 0.3333, 0.1667, 0.2201], ["Si", 0.5, 0.5, 0.2201], ["Si", 0.6667, 0.8333, 0.2201], ["Si", 0.5, 1.0, 0.2201], ["Si", 0.6667, 0.3333, 0.2201], ["Si", 0.8333, 0.6667, 0.2201], ["Si", 0.8333, 0.1667, 0.2201], ["C", 0.1667, 0.6667, 0.2338], ["C", 0.3333, 0.0, 0.2338], ["C", 0.1667, 0.1667, 0.2338], ["C", 0.3333, 0.5, 0.2338], ["C", 0.5, 0.8333, 0.2338], ["C", 0.5, 0.3333, 0.2338], ["C", 0.6667, 0.6667, 0.2338], ["C", 0.8333, 0.0, 0.2338], ["C", 0.6667, 0.1667, 0.2338], ["C", 0.8333, 0.5, 0.2338], ["C", 0.0, 0.8333, 0.2338], ["C", 0.0, 0.3333, 0.2338], ["H", 0.1667, 0.6667, 0.2572], ["H", 0.3333, 0.0, 0.2572], ["H", 0.1667, 0.1667, 0.2572], ["H", 0.3333, 0.5, 0.2572], ["H", 0.5, 0.8333, 0.2572], ["H", 0.5, 0.3333, 0.2572], ["H", 0.6667, 0.6667, 0.2572], ["H", 0.8333, 0.0, 0.2572], ["H", 0.6667, 0.1667, 0.2572], ["H", 0.8333, 0.5, 0.2572], ["H", 0.0, 0.8333, 0.2572], ["H", 0.0, 0.3333, 0.2572], ["N", 0.997, 0.7099, 0.6797], ["O", 0.874, 0.5557, 0.7807], ["O", 0.5318, 0.356, 0.9179], ["O", 0.1163, 0.3012, 0.7246], ["O", 0.5461, 0.7094, 0.6775], ["O", 0.6299, 0.5599, 0.7698], ["O", 0.3929, 0.5305, 0.8157], ["O", 0.8531, 0.1672, 0.9645], ["O", 0.911, 0.0173, 0.8346], ["Si", 0.5604, 0.3324, 0.8841], ["Si", 0.8448, 0.5018, 0.9516], ["O", 0.0263, 0.0257, 0.6328], ["O", 0.0851, 0.741, 0.8793], ["O", 0.1639, 0.5342, 0.9156], ["O", 0.7393, 0.4964, 0.6819], ["La", 0.9661, 0.1095, 0.9296], ["O", 0.3481, 0.2034, 0.9643], ["Si", 0.4565, 0.7042, 0.8181], ["Si", 0.4098, 0.5862, 0.6582], ["O", 0.503, 0.9895, 0.9642], ["N", 0.2131, 0.8615, 0.6351], ["O", 0.2481, 0.1834, 0.9165], ["La", 0.7012, 0.6575, 0.9215], ["Si", 0.9618, 0.4988, 0.7602], ["Si", 0.5483, 0.8828, 0.7627], ["O", 0.1845, 0.1283, 0.7586], ["N", 0.9904, 0.5502, 0.6383], ["O", 0.6478, 0.813, 0.7524], ["O", 0.7029, 0.3571, 0.9653], ["Si", 0.216, 0.007, 0.7436], ["O", 0.93, 0.2697, 0.8578], ["Si", 0.2404, 0.1632, 0.8814], ["O", 0.6752, 0.4992, 0.8204], ["O", 0.741, 0.0049, 0.6811], ["Si", 0.7374, 0.7279, 0.7593], ["O", 0.6346, 0.3028, 0.7803], ["O", 0.1601, 0.3513, 0.9628], ["O", 0.9794, 0.286, 0.679], ["Si", 0.2308, 0.2901, 0.7461], ["N", 0.8156, 0.6899, 0.729], ["O", 0.1288, 0.2668, 0.8191], ["O", 0.8467, 0.8439, 0.6819], ["Si", 0.2234, 0.4293, 0.8052], ["O", 0.3153, 0.1759, 0.6318], ["O", 0.8419, 0.5322, 0.9181], ["Si", 0.0127, 0.8436, 0.8749], ["O", 0.6515, 0.058, 0.7697], ["O", 0.8931, 0.3278, 0.7705], ["O", 0.5055, 0.4788, 0.9634], ["Si", 0.0148, 0.1834, 0.8448], ["O", 0.4778, 0.5135, 0.6358], ["La", 0.2503, 0.8325, 0.9232], ["O", 0.4048, 0.7262, 0.852], ["O", 0.3139, 0.6361, 0.9644], ["Si", 0.8588, 0.5765, 0.657], ["O", 0.644, 0.7752, 0.8884], ["Si", 0.768, 0.5122, 0.7172], ["Si", 0.1383, 0.322, 0.6898], ["Si", 0.6985, 0.4743, 0.7868], ["O", 0.3765, 0.0982, 0.729], ["O", 0.8061, 0.6527, 0.6332], ["O", 0.7408, 0.2139, 0.819], ["O", 0.1654, 0.3123, 0.6315], ["Si", 0.8184, 0.1687, 0.6685], ["O", 0.9887, 0.5081, 0.9658], ["Si", 0.5807, 0.8259, 0.863], ["O", 0.2467, 0.3994, 0.7716], ["O", 0.472, 0.2322, 0.6797], ["O", 0.6837, 0.0597, 0.9188], ["O", 0.3493, 0.4493, 0.9239], ["Si", 0.2816, 0.7725, 0.7647], ["O", 0.3381, 0.6571, 0.6361], ["Si", 0.5772, 0.2107, 0.6571], ["O", 0.6976, 0.8494, 0.6339], ["Si", 0.7066, 0.8476, 0.6692], ["O", 0.8344, 0.6437, 0.9661], ["O", 0.4309, 0.0451, 0.9015], ["O", 0.9035, 0.4909, 0.727], ["O", 0.1367, 0.6123, 0.7604], ["O", 0.6621, 0.5053, 0.8741], ["Si", 0.3907, 0.3269, 0.9383], ["O", 0.1678, 0.1915, 0.6789], ["La", 0.133, 0.5629, 0.8657], ["O", 0.2771, 0.4783, 0.6799], ["Si", 0.7923, 0.2959, 0.85], ["N", 0.4166, 0.7851, 0.7899], ["O", 0.159, 0.001, 0.8675], ["Si", 0.5876, 0.0789, 0.8918], ["N", 0.6374, 0.7986, 0.8285], ["Si", 0.5768, 0.9254, 0.9416], ["O", 0.6612, 0.3456, 0.6335], ["O", 0.0876, 0.9272, 0.7192], ["Si", 0.247, 0.4998, 0.941], ["Si", 0.7821, 0.57, 0.8477], ["O", 0.4533, 0.8099, 0.9209], ["O", 0.4133, 0.8421, 0.7396], ["Si", 0.9437, 0.8035, 0.703], ["Si", 0.1115, 0.7197, 0.6536], ["O", 0.621, 0.3696, 0.7273], ["O", 0.7069, 0.2225, 0.6775], ["N", 0.8816, 0.7561, 0.8461], ["N", 0.6633, 0.2509, 0.8763], ["O", 0.9921, 0.9907, 0.9648], ["O", 0.828, 0.1647, 0.6333], ["O", 0.8367, 0.8182, 0.7884], ["O", 0.6086, 0.9892, 0.8653], ["O", 0.5142, 0.0654, 0.6361], ["O", 0.9373, 0.8666, 0.9034], ["O", 0.163, 0.839, 0.9655], ["Si", 0.7292, 0.2204, 0.7837], ["Si", 0.4609, 0.2593, 0.7146], ["O", 0.1459, 0.5162, 0.8166], ["O", 0.6614, 0.855, 0.961], ["O", 0.4021, 0.2609, 0.8675], ["O", 0.2202, 0.8876, 0.7656], ["Si", 0.8154, 0.8459, 0.8232], ["Si", 0.1704, 0.1703, 0.6445], ["O", 0.8719, 0.4774, 0.8485], ["O", 0.1158, 0.2102, 0.8737], ["O", 0.371, 0.3384, 0.7248]]}, "structure_after_r2scan": {"lattice_angstrom": [[9.228, 5.328, 0.0], [-9.228, 5.328, 0.0], [0.0, 0.0, 45.769]], "sites_fractional": [["Si", 0.9977, 0.5081, 0.6001], ["Si", 0.1758, 0.8396, 0.5996], ["Si", 0.0009, 0.0014, 0.5972], ["Si", 0.1647, 0.3331, 0.5965], ["Si", 0.3333, 0.6671, 0.6001], ["Si", 0.3306, 0.1686, 0.5963], ["Si", 0.4949, 0.5027, 0.5998], ["Si", 0.6712, 0.8379, 0.5991], ["Si", 0.5008, 0.0122, 0.6006], ["Si", 0.6652, 0.336, 0.5975], ["Si", 0.8276, 0.6656, 0.598], ["Si", 0.8331, 0.1684, 0.5982], ["C", 0.1683, 0.6683, 0.5857], ["C", 0.3361, 0.0055, 0.5842], ["C", 0.1648, 0.1675, 0.5825], ["C", 0.3316, 0.5021, 0.5847], ["C", 0.5009, 0.8396, 0.5882], ["C", 0.499, 0.3378, 0.5854], ["C", 0.6628, 0.6681, 0.5852], ["C", 0.8345, 0.0028, 0.5846], ["C", 0.6676, 0.1702, 0.5848], ["C", 0.8312, 0.5014, 0.5846], ["C", 0.0, 0.8326, 0.586], ["C", 0.9987, 0.3388, 0.5861], ["Si", 0.1669, 0.6663, 0.5443], ["Si", 0.334, 0.0005, 0.5435], ["Si", 0.1662, 0.1664, 0.5426], ["Si", 0.3332, 0.5005, 0.5437], ["Si", 0.4999, 0.8348, 0.5449], ["Si", 0.4998, 0.3346, 0.5438], ["Si", 0.6655, 0.6665, 0.5439], ["Si", 0.8335, 0.0003, 0.5436], ["Si", 0.6665, 0.1668, 0.5437], ["Si", 0.8333, 0.5, 0.5436], ["Si", 0.0001, 0.8329, 0.5442], ["Si", 0.9997, 0.3349, 0.5441], ["C", 0.1667, 0.5, 0.5301], ["C", 0.3333, 0.8333, 0.5301], ["C", 0.1667, 1.0, 0.5301], ["C", 0.3333, 0.3333, 0.5301], ["C", 0.5, 0.6667, 0.5301], ["C", 0.5, 0.1667, 0.5301], ["C", 0.6667, 0.5, 0.5301], ["C", 0.8333, 0.8333, 0.5301], ["C", 0.6667, 1.0, 0.5301], ["C", 0.8333, 0.3333, 0.5301], ["C", 0.0, 0.6667, 0.5301], ["C", 0.0, 0.1667, 0.5301], ["Si", 0.1667, 0.5, 0.4887], ["Si", 0.3333, 0.8333, 0.4887], ["Si", 0.1667, 1.0, 0.4887], ["Si", 0.3333, 0.3333, 0.4887], ["Si", 0.5, 0.6667, 0.4887], ["Si", 0.5, 0.1667, 0.4887], ["Si", 0.6667, 0.5, 0.4887], ["Si", 0.8333, 0.8333, 0.4887], ["Si", 0.6667, 1.0, 0.4887], ["Si", 0.8333, 0.3333, 0.4887], ["Si", 0.0, 0.6667, 0.4887], ["Si", 0.0, 0.1667, 0.4887], ["C", 0.1667, 0.6667, 0.4749], ["C", 0.3333, 0.0, 0.4749], ["C", 0.1667, 0.1667, 0.4749], ["C", 0.3333, 0.5, 0.4749], ["C", 0.5, 0.8333, 0.4749], ["C", 0.5, 0.3333, 0.4749], ["C", 0.6667, 0.6667, 0.4749], ["C", 0.8333, 0.0, 0.4749], ["C", 0.6667, 0.1667, 0.4749], ["C", 0.8333, 0.5, 0.4749], ["C", 0.0, 0.8333, 0.4749], ["C", 0.0, 0.3333, 0.4749], ["Si", 0.1667, 0.6667, 0.4337], ["Si", 0.3333, 0.0, 0.4337], ["Si", 0.1667, 0.1667, 0.4337], ["Si", 0.3333, 0.5, 0.4337], ["Si", 0.5, 0.8333, 0.4337], ["Si", 0.5, 0.3333, 0.4337], ["Si", 0.6667, 0.6667, 0.4337], ["Si", 0.8333, 0.0, 0.4337], ["Si", 0.6667, 0.1667, 0.4337], ["Si", 0.8333, 0.5, 0.4337], ["Si", 0.0, 0.8333, 0.4337], ["Si", 0.0, 0.3333, 0.4337], ["C", 1.0, 0.5, 0.4201], ["C", 0.1667, 0.8333, 0.4201], ["C", 0.0, 0.0, 0.4201], ["C", 0.1667, 0.3333, 0.4201], ["C", 0.3333, 0.6667, 0.4201], ["C", 0.3333, 0.1667, 0.4201], ["C", 0.5, 0.5, 0.4201], ["C", 0.6667, 0.8333, 0.4201], ["C", 0.5, 1.0, 0.4201], ["C", 0.6667, 0.3333, 0.4201], ["C", 0.8333, 0.6667, 0.4201], ["C", 0.8333, 0.1667, 0.4201], ["Si", 1.0, 0.5, 0.3787], ["Si", 0.1667, 0.8333, 0.3787], ["Si", 0.0, 0.0, 0.3787], ["Si", 0.1667, 0.3333, 0.3787], ["Si", 0.3333, 0.6667, 0.3787], ["Si", 0.3333, 0.1667, 0.3787], ["Si", 0.5, 0.5, 0.3787], ["Si", 0.6667, 0.8333, 0.3787], ["Si", 0.5, 1.0, 0.3787], ["Si", 0.6667, 0.3333, 0.3787], ["Si", 0.8333, 0.6667, 0.3787], ["Si", 0.8333, 0.1667, 0.3787], ["C", 0.1667, 0.6667, 0.3649], ["C", 0.3333, 0.0, 0.3649], ["C", 0.1667, 0.1667, 0.3649], ["C", 0.3333, 0.5, 0.3649], ["C", 0.5, 0.8333, 0.3649], ["C", 0.5, 0.3333, 0.3649], ["C", 0.6667, 0.6667, 0.3649], ["C", 0.8333, 0.0, 0.3649], ["C", 0.6667, 0.1667, 0.3649], ["C", 0.8333, 0.5, 0.3649], ["C", 0.0, 0.8333, 0.3649], ["C", 0.0, 0.3333, 0.3649], ["H", 0.1667, 0.6667, 0.3415], ["H", 0.3333, 0.0, 0.3415], ["H", 0.1667, 0.1667, 0.3415], ["H", 0.3333, 0.5, 0.3415], ["H", 0.5, 0.8333, 0.3415], ["H", 0.5, 0.3333, 0.3415], ["H", 0.6667, 0.6667, 0.3415], ["H", 0.8333, 0.0, 0.3415], ["H", 0.6667, 0.1667, 0.3415], ["H", 0.8333, 0.5, 0.3415], ["H", 0.0, 0.8333, 0.3415], ["H", 0.0, 0.3333, 0.3415], ["Si", 1.0, 0.4997, 0.0019], ["Si", 0.1662, 0.8327, 0.0003], ["Si", 0.9986, 0.9951, 0.0002], ["Si", 0.1639, 0.3321, 0.9999], ["Si", 0.329, 0.657, 0.0003], ["Si", 0.3358, 0.1701, 0.9999], ["Si", 0.5018, 0.4924, 0.9989], ["Si", 0.6669, 0.8351, 0.999], ["Si", 0.4992, 0.9963, 1.0], ["Si", 0.6711, 0.3319, 0.0011], ["Si", 0.8351, 0.6634, 0.0016], ["Si", 0.8366, 0.1648, 0.9992], ["C", 0.1682, 0.6656, 0.014], ["C", 0.3348, 0.0014, 0.0129], ["C", 0.1658, 0.1658, 0.013], ["C", 0.3348, 0.4946, 0.0134], ["C", 0.4973, 0.8278, 0.0129], ["C", 0.5037, 0.3313, 0.0143], ["C", 0.6661, 0.6662, 0.0118], ["C", 0.8324, 0.997, 0.0138], ["C", 0.6672, 0.1627, 0.0131], ["C", 0.8342, 0.4985, 0.0158], ["C", 0.9996, 0.8307, 0.0144], ["C", 0.0003, 0.3329, 0.014], ["Si", 0.1669, 0.6665, 0.0551], ["Si", 0.3339, 0.0007, 0.0546], ["Si", 0.1664, 0.1667, 0.0546], ["Si", 0.3336, 0.4986, 0.0548], ["Si", 0.4995, 0.8321, 0.0547], ["Si", 0.5007, 0.333, 0.0551], ["Si", 0.6663, 0.6668, 0.0544], ["Si", 0.8327, 0.9992, 0.0548], ["Si", 0.6667, 0.1658, 0.0547], ["Si", 0.8335, 0.4997, 0.0559], ["Si", 0.9997, 0.8328, 0.0552], ["Si", 0.9999, 0.3329, 0.0551], ["C", 0.1667, 0.5, 0.0686], ["C", 0.3333, 0.8333, 0.0686], ["C", 0.1667, 1.0, 0.0686], ["C", 0.3333, 0.3333, 0.0686], ["C", 0.5, 0.6667, 0.0686], ["C", 0.5, 0.1667, 0.0686], ["C", 0.6667, 0.5, 0.0686], ["C", 0.8333, 0.8333, 0.0686], ["C", 0.6667, 1.0, 0.0686], ["C", 0.8333, 0.3333, 0.0686], ["C", 0.0, 0.6667, 0.0686], ["C", 0.0, 0.1667, 0.0686], ["Si", 0.1667, 0.5, 0.11], ["Si", 0.3333, 0.8333, 0.11], ["Si", 0.1667, 1.0, 0.11], ["Si", 0.3333, 0.3333, 0.11], ["Si", 0.5, 0.6667, 0.11], ["Si", 0.5, 0.1667, 0.11], ["Si", 0.6667, 0.5, 0.11], ["Si", 0.8333, 0.8333, 0.11], ["Si", 0.6667, 1.0, 0.11], ["Si", 0.8333, 0.3333, 0.11], ["Si", 0.0, 0.6667, 0.11], ["Si", 0.0, 0.1667, 0.11], ["C", 0.1667, 0.6667, 0.1238], ["C", 0.3333, 0.0, 0.1238], ["C", 0.1667, 0.1667, 0.1238], ["C", 0.3333, 0.5, 0.1238], ["C", 0.5, 0.8333, 0.1238], ["C", 0.5, 0.3333, 0.1238], ["C", 0.6667, 0.6667, 0.1238], ["C", 0.8333, 0.0, 0.1238], ["C", 0.6667, 0.1667, 0.1238], ["C", 0.8333, 0.5, 0.1238], ["C", 0.0, 0.8333, 0.1238], ["C", 0.0, 0.3333, 0.1238], ["Si", 0.1667, 0.6667, 0.165], ["Si", 0.3333, 0.0, 0.165], ["Si", 0.1667, 0.1667, 0.165], ["Si", 0.3333, 0.5, 0.165], ["Si", 0.5, 0.8333, 0.165], ["Si", 0.5, 0.3333, 0.165], ["Si", 0.6667, 0.6667, 0.165], ["Si", 0.8333, 0.0, 0.165], ["Si", 0.6667, 0.1667, 0.165], ["Si", 0.8333, 0.5, 0.165], ["Si", 0.0, 0.8333, 0.165], ["Si", 0.0, 0.3333, 0.165], ["C", 1.0, 0.5, 0.1787], ["C", 0.1667, 0.8333, 0.1787], ["C", 0.0, 0.0, 0.1787], ["C", 0.1667, 0.3333, 0.1787], ["C", 0.3333, 0.6667, 0.1787], ["C", 0.3333, 0.1667, 0.1787], ["C", 0.5, 0.5, 0.1787], ["C", 0.6667, 0.8333, 0.1787], ["C", 0.5, 1.0, 0.1787], ["C", 0.6667, 0.3333, 0.1787], ["C", 0.8333, 0.6667, 0.1787], ["C", 0.8333, 0.1667, 0.1787], ["Si", 1.0, 0.5, 0.2201], ["Si", 0.1667, 0.8333, 0.2201], ["Si", 0.0, 0.0, 0.2201], ["Si", 0.1667, 0.3333, 0.2201], ["Si", 0.3333, 0.6667, 0.2201], ["Si", 0.3333, 0.1667, 0.2201], ["Si", 0.5, 0.5, 0.2201], ["Si", 0.6667, 0.8333, 0.2201], ["Si", 0.5, 1.0, 0.2201], ["Si", 0.6667, 0.3333, 0.2201], ["Si", 0.8333, 0.6667, 0.2201], ["Si", 0.8333, 0.1667, 0.2201], ["C", 0.1667, 0.6667, 0.2338], ["C", 0.3333, 0.0, 0.2338], ["C", 0.1667, 0.1667, 0.2338], ["C", 0.3333, 0.5, 0.2338], ["C", 0.5, 0.8333, 0.2338], ["C", 0.5, 0.3333, 0.2338], ["C", 0.6667, 0.6667, 0.2338], ["C", 0.8333, 0.0, 0.2338], ["C", 0.6667, 0.1667, 0.2338], ["C", 0.8333, 0.5, 0.2338], ["C", 0.0, 0.8333, 0.2338], ["C", 0.0, 0.3333, 0.2338], ["H", 0.1667, 0.6667, 0.2572], ["H", 0.3333, 0.0, 0.2572], ["H", 0.1667, 0.1667, 0.2572], ["H", 0.3333, 0.5, 0.2572], ["H", 0.5, 0.8333, 0.2572], ["H", 0.5, 0.3333, 0.2572], ["H", 0.6667, 0.6667, 0.2572], ["H", 0.8333, 0.0, 0.2572], ["H", 0.6667, 0.1667, 0.2572], ["H", 0.8333, 0.5, 0.2572], ["H", 0.0, 0.8333, 0.2572], ["H", 0.0, 0.3333, 0.2572], ["N", 0.989, 0.6936, 0.6798], ["O", 0.8658, 0.5277, 0.7805], ["O", 0.5255, 0.3373, 0.918], ["O", 0.1169, 0.2877, 0.725], ["O", 0.5419, 0.7026, 0.6776], ["O", 0.6222, 0.533, 0.7696], ["O", 0.3857, 0.5037, 0.8167], ["O", 0.8506, 0.1615, 0.9644], ["O", 0.9011, 0.9917, 0.8347], ["Si", 0.5522, 0.3103, 0.884], ["Si", 0.8425, 0.4941, 0.9519], ["O", 0.0232, 0.0212, 0.633], ["O", 0.0773, 0.718, 0.8796], ["O", 0.162, 0.5218, 0.9156], ["O", 0.7338, 0.4805, 0.6818], ["La", 0.9586, 0.097, 0.9301], ["O", 0.3451, 0.1954, 0.9646], ["Si", 0.4478, 0.6773, 0.818], ["Si", 0.4069, 0.5785, 0.6581], ["O", 0.5, 0.9787, 0.964], ["N", 0.2109, 0.8538, 0.6357], ["O", 0.2428, 0.1704, 0.9168], ["La", 0.6895, 0.6355, 0.9215], ["Si", 0.9537, 0.4719, 0.7597], ["Si", 0.5394, 0.8553, 0.7627], ["O", 0.1802, 0.106, 0.7586], ["N", 0.9872, 0.5409, 0.638], ["O", 0.6393, 0.786, 0.7529], ["O", 0.7009, 0.3511, 0.9657], ["Si", 0.2099, 0.9839, 0.7434], ["O", 0.9195, 0.2429, 0.8579], ["Si", 0.2317, 0.1408, 0.8819], ["O", 0.6679, 0.4742, 0.8201], ["O", 0.7429, 0.9972, 0.6811], ["Si", 0.7299, 0.7014, 0.7595], ["O", 0.6252, 0.2755, 0.7803], ["O", 0.1597, 0.3439, 0.9629], ["O", 0.9787, 0.2774, 0.6799], ["Si", 0.2273, 0.2682, 0.7463], ["N", 0.8086, 0.6665, 0.7291], ["O", 0.1218, 0.2401, 0.8199], ["O", 0.8378, 0.8276, 0.6831], ["Si", 0.2171, 0.4021, 0.8059], ["O", 0.313, 0.1696, 0.6319], ["O", 0.836, 0.5184, 0.9183], ["Si", 0.004, 0.8203, 0.8752], ["O", 0.6422, 0.0302, 0.7698], ["O", 0.8836, 0.3003, 0.7697], ["O", 0.5032, 0.4719, 0.9633], ["Si", 0.0047, 0.1572, 0.8451], ["O", 0.4756, 0.5065, 0.6359], ["La", 0.2426, 0.8068, 0.9243], ["O", 0.3965, 0.7028, 0.8517], ["O", 0.3093, 0.6269, 0.9644], ["Si", 0.8511, 0.5596, 0.6564], ["O", 0.6358, 0.7514, 0.8875], ["Si", 0.763, 0.4906, 0.717], ["Si", 0.1384, 0.313, 0.6903], ["Si", 0.6905, 0.4475, 0.7867], ["O", 0.3696, 0.0749, 0.7283], ["O", 0.801, 0.6419, 0.6335], ["O", 0.7341, 0.1886, 0.8187], ["O", 0.1644, 0.3074, 0.6318], ["Si", 0.819, 0.1608, 0.6685], ["O", 0.9876, 0.5033, 0.9658], ["Si", 0.5727, 0.8024, 0.8624], ["O", 0.2433, 0.3738, 0.7725], ["O", 0.4684, 0.2158, 0.6796], ["O", 0.679, 0.0432, 0.9184], ["O", 0.3478, 0.4383, 0.9237], ["Si", 0.2736, 0.7462, 0.7644], ["O", 0.3356, 0.6495, 0.6363], ["Si", 0.5771, 0.2009, 0.6569], ["O", 0.6965, 0.8419, 0.6341], ["Si", 0.7036, 0.8381, 0.6693], ["O", 0.8322, 0.637, 0.9659], ["O", 0.421, 0.0192, 0.9012], ["O", 0.8985, 0.469, 0.7264], ["O", 0.1286, 0.5863, 0.7603], ["O", 0.6547, 0.4819, 0.8739], ["Si", 0.3853, 0.3128, 0.938], ["O", 0.1673, 0.1833, 0.679], ["La", 0.1257, 0.542, 0.8653], ["O", 0.2776, 0.4698, 0.6806], ["Si", 0.7833, 0.271, 0.8497], ["N", 0.4067, 0.7568, 0.7896], ["O", 0.1518, 0.9784, 0.8682], ["Si", 0.5777, 0.0549, 0.8913], ["N", 0.6288, 0.7738, 0.828], ["Si", 0.5736, 0.9127, 0.9418], ["O", 0.6629, 0.3388, 0.6338], ["O", 0.0786, 0.9063, 0.7197], ["Si", 0.247, 0.4901, 0.941], ["Si", 0.7744, 0.5455, 0.8475], ["O", 0.4522, 0.7925, 0.9215], ["O", 0.4055, 0.8153, 0.7394], ["Si", 0.9348, 0.7839, 0.7033], ["Si", 0.1039, 0.7105, 0.6533], ["O", 0.6178, 0.3459, 0.7272], ["O", 0.7056, 0.2121, 0.6776], ["N", 0.8742, 0.7316, 0.8462], ["N", 0.6531, 0.2268, 0.8759], ["O", 0.9931, 0.9871, 0.9651], ["O", 0.829, 0.1608, 0.6334], ["O", 0.829, 0.7907, 0.7886], ["O", 0.6009, 0.9656, 0.865], ["O", 0.5129, 0.0572, 0.636], ["O", 0.9277, 0.8447, 0.9032], ["O", 0.1621, 0.8326, 0.9655], ["Si", 0.7204, 0.1937, 0.7834], ["Si", 0.4566, 0.2375, 0.7145], ["O", 0.1391, 0.4893, 0.8166], ["O", 0.6608, 0.8474, 0.9615], ["O", 0.393, 0.2395, 0.8678], ["O", 0.214, 0.863, 0.765], ["Si", 0.807, 0.82, 0.8233], ["Si", 0.1687, 0.1646, 0.6444], ["O", 0.8639, 0.4524, 0.8482], ["O", 0.1038, 0.1839, 0.8743], ["O", 0.3689, 0.3174, 0.7256]]}, "definitions": "The barrier for holes is the channel's valence edge less the insulator's, and that for electrons is the insulator's conduction edge less the channel's. By our own rule, the glass's valence edge passes over one filled level for every 20 anions, which in oxides usually puts it 0.2 to 0.7 eV under the highest, and with nitrogen can put it further. Its conduction edge passes over up to as many empty levels that are spread over fewer than ten atoms.", "run_times": ["r²SCAN and HSE06 on the channel's crystal (8 atoms): 8 s on 16 vCPUs (Intel Xeon).", "melt, quench and vibrations of the glass with PET-MAD, 6 runs (114 atoms): 1,972 to 2,677 s each on 4 vCPUs (AMD EPYC).", "r²SCAN relaxation of the glass in the DFT code, 6 runs (114 atoms): 191 to 504 s each on 16 vCPUs (Intel Xeon).", "levels of the glass in the DFT code, once with HSE06 and twice with dielectric-dependent PBE0, 6 runs (114 atoms): 348 to 663 s each on 16 vCPUs (Intel Xeon).", "melt and quench of the insulator on the channel with PET-MAD, 10 runs (288 atoms): 1,220 to 2,070 s each on 16 vCPUs (AMD EPYC).", "r²SCAN relaxation of the stack in the DFT code, 10 runs (384 atoms): 210 to 698 s each on 16 vCPUs (Intel Xeon)."]}